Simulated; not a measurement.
{"formula": "La2ZnP", "space_group": "Cmcm", "property": "electric field gradients and quadrupole couplings", "method": {"name": "r²SCAN+rVV10", "program": "dft", "known_error": "In our tests on 74 crystals, none a known magnet or with a U, 83 quadrupole couplings lay typically 10% from the measured ones, but small ones can be far off, and in four salts with nearly degenerate d orbitals Fe's Mössbauer splittings were mostly 1.6 to 3 times too large."}, "notes": ["The gradients are for atoms at rest. Vzz is the tensor's principal value of largest size. A coupling is the size of eQVzz/h, for the isotope's tabulated quadrupole moment Q (Stone, IAEA, INDC(NDS)-0833, 2021). A site's number counts its element's sites in the structure's order.", "The gradients are those of the magnetic state, whose order, uneven filling of the orbitals or slight distortion can give a site a gradient or an asymmetry that the structure's symmetry forbids. Where it makes a site's atoms differ, the largest is given. An NQR line leaves out the hyperfine field of that order, which would split it."], "caution": "Some of these results are doubtful; see the notes after them.", "structure": {"cell": {"a": 4.177, "b": 24.83, "c": 4.322}, "sites": [["La", "4c", 0, 0.0718, 0.25], ["La", "4c", 0, 0.309, 0.25], ["Zn", "4c", 0, 0.4683, 0.25], ["P", "4c", 0, 0.1894, 0.25]], "relaxed_in": "r²SCAN+rVV10", "starting_structure": "a calculated one from the Alexandria database"}, "values": {"sites": {"La1": {"Vzz_1e21_V_per_m2": -11.1, "asymmetry": 0.05, "Vzz_axis": "along b (towards a neighbouring P)", "isotope": "139La", "quadrupole_coupling_size_MHz": 55.3, "highest_NQR_line_MHz": 11.8}, "La2": {"Vzz_1e21_V_per_m2": 8.66, "asymmetry": 0.16, "Vzz_axis": "along b (towards a neighbouring P)", "isotope": "139La", "quadrupole_coupling_size_MHz": 43.1, "highest_NQR_line_MHz": 9.21}, "Zn": {"Vzz_1e21_V_per_m2": 5.29, "asymmetry": 0.52, "isotope": "67Zn", "quadrupole_coupling_size_MHz": 15.6, "highest_NQR_line_MHz": 4.47}, "P": {"Vzz_1e21_V_per_m2": -0.25, "asymmetry": 0.96}}}, "ground_state": {"method": "r²SCAN+rVV10", "program": "dft", "energy_above_hull_meV_per_atom": 47, "magnetic_order": "ferromagnetic"}, "notes_on_the_results": {"notes": ["At Zn and P, a coarser mesh of k-points may change the gradient by up to a quarter, or by 0.04 × 10²¹ V/m² where it is small.", "Where the asymmetry is near 1, Vzz's sign and axis say little.", "The remaining notes are on the crystal's structure and ground state.", "DFT often gives a metal weak moments that the real one lacks, so this one's may not be real."]}, "run_times": {"this_property": ["r²SCAN+rVV10 single point with electric field gradients, 2 runs (8 atoms, spin-polarised): 67 s (810 k-points) and 97 s (1,760 k-points) on 16 vCPUs (AMD EPYC)."]}}